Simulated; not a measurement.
{"material": "amorphous As₅₀Sb₂₀Te₃₀", "nominal_atomic_percent": {"As": 50.0, "Sb": 20.0, "Te": 30.0}, "how_its_cells_were_made": "A learned potential (a NEP) cooled 6 melts of about 100 atoms (starting temperature 1200 K) at 0.7 K/ps, under 0.3 GPa, and another, PET-MAD, annealed them. VASP, in r²SCAN+rVV10 without spin, then relaxed each glass's atoms and volume at 0 K. The melts were cooled under a load, which was chosen to bring six trial glasses near their measured densities. So fast a quench leaves more disorder than a real glass has, and the composition may really crystallise or unmix.", "cells": 6, "density": {"method": "The volume that VASP's r²SCAN+rVV10 gave after the learned potential's quench.", "known_error": "It was about 4% under the measured density in 32 chalcogenide glasses and films.", "g_per_cm3": 5.57}, "thermal_conductivity": {"method": "Calculated by the harmonic theory of Allen and Feldman, in r²SCAN+rVV10 without spin, by our plane-wave PAW DFT code. That relaxed each cell's atoms again at its volume, to 0.003 eV/Å, and found its force constants by perturbation theory, at 300 eV and Γ. They were interpolated to 4×4×4 wavevectors, with the long-ranged forces of the Born charges. Those forces are left out in cells 2, 3, 4, 5 and 6, where the filled and empty levels at that k-point, which may be a defect's, lie within 0.5 eV, and the levels there are smeared by 0.05 eV. A mode's diffusivity sums its couplings to the others by the heat flux, and we gave that sum's delta function a Gaussian's standard deviation of 0.34 meV, which is four spacings of the lower half of the modes. The modes have Bose–Einstein statistics, and the structure is frozen at every temperature. Anharmonicity, the long free paths of sound waves, any electrons' heat and a film's interfaces are left out.", "known_error": "It usually reads low, and it failed its check on changes. For about 35 chalcogenide glasses and films at room temperature, it gave a median of about 0.75 of the measured value, and 0.6 to 1.15 for eight in ten. Most bulk selenides read about 0.7, as did Ge₂Sb₂Te₅, the best-measured film, while one laboratory's films and two Te-rich glasses mostly read high. It followed the changes among bulk Ge–Ga–Se glasses, but among like tellurides it did worse than assuming none. Other temperatures are unchecked, and many such glasses soften or crystallise below 600 K.", "numerical_tests": "In tests on about ten chalcogenide cells, another k-point moved the value at 300 K by up to 4%, and the recommended 500 eV by about 1% at most. Leaving out the Born charges' forces lowered it by 2 to 6%. VASP's force constants, with our own sum, gave 7% more in one cell. Twice the atoms moved GeSe₂'s by −1 ± 3%.", "cautions": ["Some of these results are doubtful; see the notes after them."], "at_300_k_w_per_m_k": 0.158, "its_standard_error_over_the_cells": 0.004, "by_cell_at_300_k_w_per_m_k": {"1": 0.15, "2": 0.154, "3": 0.148, "4": 0.157, "5": 0.167, "6": 0.174}, "thermal_diffusivity_at_300_k_mm2_per_s": 0.118, "by_temperature_w_per_m_k": {"100 K": 0.148, "150 K": 0.154, "200 K": 0.156, "250 K": 0.158, "300 K": 0.158, "400 K": 0.159, "500 K": 0.159, "600 K": 0.159}, "notes_on_the_results": {"cautions": ["In cell 6, some interpolated modes away from Γ are imaginary, and are left out."]}}, "minimum_thermal_conductivity": {"method": "Cahill and Pohl's formula, for comparison, with the speeds of sound from Voigt's averages of VASP's r²SCAN+rVV10 elastic constants. For those a learned potential proposed how the ions follow a strain.", "known_error": "It reads high. For about 35 chalcogenides, the value at 300 K was a median 1.3 times the measured one, and 1.1 to 2.1 for eight in ten. Such cells' Young's moduli average about 14% under the measured ones, so the speeds are probably a little low.", "longitudinal_and_transverse_speeds_km_per_s": [2.52, 1.38], "at_300_k_w_per_m_k": 0.3, "at_high_temperature_w_per_m_k": 0.3}, "thermodynamics": {"method": "Our harmonic sums over the same r²SCAN+rVV10 modes of our DFT code, at constant volume.", "known_error": "They weren't checked against measurements. They leave out anharmonicity, expansion, the glass transition and the configurational entropy.", "heat_capacity_j_per_g_k": {"100 K": 0.19, "150 K": 0.218, "200 K": 0.23, "250 K": 0.237, "300 K": 0.24, "400 K": 0.244, "500 K": 0.246, "600 K": 0.247}, "vibrational_entropy_at_300_k_j_per_k_and_mole_of_atoms": 44.6, "zero_point_energy_mev_per_atom": 22.2}, "vibrations": {"method": "Our sums over the same harmonic r²SCAN+rVV10 modes and Allen–Feldman diffusivities of our DFT code, with the cells pooled. A participation ratio is 1 where all atoms share a mode's energy equally.", "known_error": "They weren't checked against measurements. In four cells of various glasses, VASP's wavenumbers agreed within about 5 cm⁻¹ (root mean square). So small a cell describes the lowest band poorly, and overstates a localised mode's participation ratio.", "columns": ["per cent of the modes", "their mean diffusivity in mm²/s", "per cent of the conductivity at 300 K", "their mean participation ratio at Γ", "per cent of the infrared intensity at Γ, by the Born charges of cell 1"], "by_wavenumber_per_cm": {"0 to 20": [2.3, 0.553, 11.3, 0.34, 1.5], "20 to 40": [9.6, 0.305, 25.5, 0.44, 5.6], "40 to 60": [13.3, 0.214, 24.9, 0.44, 9.3], "60 to 80": [13.1, 0.156, 17.8, 0.45, 9.5], "80 to 100": [10.4, 0.104, 9.4, 0.4, 10.9], "100 to 120": [6.8, 0.065, 3.8, 0.27, 8.9], "120 to 140": [5.7, 0.036, 1.8, 0.16, 10.2], "140 to 160": [6.6, 0.028, 1.5, 0.13, 15.0], "160 to 180": [6.2, 0.021, 1.1, 0.11, 11.2], "180 to 200": [8.2, 0.023, 1.5, 0.12, 7.7], "200 to 220": [7.0, 0.015, 0.8, 0.11, 4.2], "220 to 240": [6.8, 0.01, 0.5, 0.09, 3.4], "240 to 260": [3.6, 0.006, 0.2, 0.06, 1.9], "260 to 280": [0.3, 0.0, 0.0, 0.03, 0.6]}}, "run_times": ["r²SCAN+rVV10 relaxation, perturbation theory with a field and Allen–Feldman sums in our DFT code (100 atoms): 1,093 s on 16 vCPUs (AMD EPYC).", "r²SCAN+rVV10 relaxation, perturbation theory and Allen–Feldman sums in our DFT code, 5 runs (100 atoms): 1,028 to 1,127 s each on 16 vCPUs (AMD EPYC)."]}